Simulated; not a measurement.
{"formula": "Nd2Co2SiC", "space_group": "Immm", "property": "optical response and colour of a metal", "method": {"name": "r²SCAN", "program": "our DFT code", "known_error": "In our tests on 21 metals, its reflectance near 633 nm missed the measured one by 4 percentage points in the median, but by 19 to 28 in copper, TiN and AuAl₂, and in an earlier test by 38 in VN."}, "notes": ["The spectrum is that of independent particles, without local fields or spin–orbit coupling. The free electrons' damping isn't calculated, but taken as 0.1 eV. The transitions between bands are smeared by 0.1 eV, and their lifetimes, which would smooth peaks and dips, are left out.", "A reflectance is a flat surface's at normal incidence, and the colour is that of its mirror reflection in daylight. They and ε are means over polarisations. The film is free-standing and has that mean ε, and the sunlight is AM1.5G. The sphere is far smaller than the wavelength, and a value for a range is a mean over photon energy.", "These are the figures of the magnetic order that is given, and can change much with that order. The plasma energy and colour can be far off if the moments are false. Its magnetic order, with its orbitals, has less symmetry than the structure, and so adds to any difference between polarisations. Domains, or warmth, would average that part out. The 4f electrons of Nd are held in the core, so every transition from or to them is missing.", "The lowest plasmon is taken as the first energy at which ε₁ rises through zero with an ε₂ under 2, or under 5 if that zero is sharp. The strongest peak of energy loss can lie far higher. Over 8 eV ε₁ often grazes zero, so the plasmon can be many eV wide, and another zero could have counted. Its energy hasn't been tested against measurement.", "The remaining notes are on the crystal's structure and ground state.", "Nd is calculated as trivalent, with its 4f electrons held in the core, so their moment and levels are left out. Its PAW file is pslibrary's, regenerated with an added f projector that was set by agreement with VASP.", "r²SCAN can give a metal moments that are too large, or that the real one lacks, and can choose the wrong order."], "values": {"unscreened_plasma_energy_of_free_electrons_eV": 1.81, "polarisation_of_plasmon_and_onset": "along a", "lowest_plasmon_eV": 14.76, "interband_onset_eV": null, "reflectance_percent": {"450 nm": 43, "550 nm": 51, "633 nm": 51, "650 nm": 51}, "permittivity_at_633_nm": {"ε1": 1.9, "ε2": 17}, "interband_ε2": {"0.5 eV": 63, "0.75 eV": 48, "1 eV": 29, "1.25 eV": 25, "1.5 eV": 21, "2 eV": 17, "3 eV": 8.1, "5 eV": 9.5}, "colour_CIELAB": {"L*": 77, "a*": -3, "b*": 8, "C*": 9}, "sunlight_absorbed_by_an_opaque_piece_percent": 48, "daylight_through_a_10_nm_film_percent": 30, "width_of_hyperbolic_range_eV": null, "absorption_of_a_small_sphere_in_water_um2_per_um3": {"400 to 700 nm": 20, "700 to 1350 nm": 4.9}, "mean_interband_ε2_from_800_to_2500_nm": 36}, "structure": {"cell": {"a": 3.895, "b": 6.057, "c": 9.023}, "sites": [["Nd", "4i", 0, 0, 0.3091], ["Co", "4g", 0, 0.2069, 0], ["Si", "2b", 0, 0.5, 0.5], ["C", "2d", 0.5, 0, 0.5]], "relaxed_in": "r²SCAN", "starting_structure": "a measured one from the Crystallography Open Database"}, "ground_state": {"method": "r²SCAN", "program": "our DFT code", "energy_above_hull_meV_per_atom": 0, "magnetic_order_without_4f_moments": "antiferromagnetic"}, "notes_on_the_results": {"notes": ["The free electrons' plasma energy is 1.81 eV (2.4 along a, 1.5 along b and 1.4 along c). The plasmon is given for light polarised along a, where the crystal conducts best. That polarisation's ε₁ first rises through zero at 0.23 eV, but with an ε₂ of 98 that is too damped to count as a plasmon. The lowest zero that is sharp, or has little loss, is the plasmon at 14.76 eV.", "Up to 8 eV, the mean ε₂ of the transitions between bands has local peaks of 64 at 0.5 eV and 9.5 at 5.0 eV. For light polarised along a, the ε₂ of the transitions between bands is already over 1 at 0.3 eV, the lowest energy that is looked at, so no onset is given. A clear window, in which it stays under 1 just above the plasmon, is looked for only where the plasmon lies under 5 eV.", "At 633 nm, by axis, ε is −3.3 + 15i along a, −0.74 + 21i along b and 9.9 + 15i along c. Depending on the polarisation, it reflects 54% along a, 55% along b and 43% along c, a contrast of 12 points.", "The absorption of a small sphere of it in water has no strong, clear peak between 0.5 and 5 eV, but rises to 45 μm² per μm³ by 5 eV. The sphere's plasmon needs ε₁ near −3.5 and a small ε₂.", "From 0.74 eV to 3.18 eV, ε₁ is negative for one polarisation and positive for another, and that is the widest of several such stretches. But to count as hyperbolic it has to be larger in size than ε₂ in both, and no such range is 0.05 eV wide. Within that stretch it comes nearest at 2.35 eV, where ε is −3.1 + 12i along a, −5.9 + 14i along b and 6.1 + 14i along c.", "The order of its spins splits polarisations that the structure makes alike, so its contrast between polarisations and any hyperbolic range may owe something to that order, and aren't given as values."]}, "run_times": {"this_property": ["Our DFT code, r²SCAN single point with independent-particle optics (12 atoms, 576 k-points, 103 empty bands, spin-polarised): 41 min on 16 vCPUs (AMD EPYC)."]}}